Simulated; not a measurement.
{"formula": "AgZnAsO4", "space_group": "I-4", "property": "relaxed structure and formation energy", "method": {"name": "r²SCAN", "program": "dft", "known_error": "On oxides and halides in our tests, it missed measured formation enthalpies by 0.07 eV per atom and volumes by 1% on average. Its competing phases and elements may have used any of our builds. Put on one zero, their energies agreed within 0.13 meV per atom in nine of ten, but about one magnetic run in fifty ended in another state."}, "notes": ["A learned potential took the relaxation's first steps, and DFT finished it. No distortion of lower symmetry was looked for, except any that an order of spins or orbitals brings, so the crystal may be unstable against one.", "The hull is built from a list of measured and predicted phases of these elements, in the same method. Most of those were relaxed by a learned potential and then loosely by DFT, which in a few left the potential's cell as it was.", "In our tests the cohesive energies of 22 transition metals missed by 0.4 eV per atom on average, and a compound carries its elements' errors in proportion.", "The formation energy is relative to fcc Ag, hcp Zn, black As (not its usual form) and O₂ molecules.", "Our list of phases has no other structure of this formula, so none was compared.", "r²SCAN puts Cu's and Ag's filled d levels too high, so such a compound's gap is typically 0.8 to 1.5 eV too narrow, and can close."], "values": {"formation_energy_eV_per_atom": -1.216, "energy_above_hull_meV_per_atom": 19, "cohesive_energy_eV_per_atom": 3.87, "band_gap_eV": 1.5, "gap_is_direct": false, "least_direct_gap_eV": 2.02, "density_g_per_cm3": 5.08, "volume_Å3_per_atom": 14.56, "magnetic_order": "none", "dimensions_of_bonding": 3, "is_polar": false, "nearest_neighbours_Å": {"As–O": 1.69, "Zn–O": 1.94, "Ag–O": 2.39}, "neighbours": {"Ag": "4 O at 2.39 Å [AgO₄, with angles of 99 and 133°]", "Zn": "4 O at 1.94 Å [ZnO₄ tetrahedron, angles 107 to 115°]", "As": "4 O at 1.69 Å [AsO₄ tetrahedron]", "O": "1 As at 1.69 Å, 1 Zn at 1.94 Å (As–O–Zn 125°) and 1 Ag at 2.39 Å"}, "shortest_distances_of_other_pairs_Å": {"Ag–Zn": 3.22}, "lowest_mixture_of_other_formulas": [{"formula": "Zn3(AsO4)2", "space_group": "P2_1/c", "share_of_atoms": 0.619, "formation_energy_eV_per_atom": -1.529, "structure_is_from": "the Materials Project"}, {"formula": "Ag3AsO4", "space_group": "C2/c", "share_of_atoms": 0.381, "formation_energy_eV_per_atom": -0.757, "structure_is_by_analogy": true}], "energy_above_that_mixture_meV_per_atom": 19}, "structure": {"cell": {"a": 5.048, "c": 8.002}, "sites": [["Ag", "2a", 0, 0, 0], ["Zn", "2c", 0, 0.5, 0.25], ["As", "2b", 0, 0, 0.5], ["O", "8g", 0.1661, 0.2216, 0.3805]], "relaxed_in": "r²SCAN", "before_relaxation": {"source": "a calculated one from the Alexandria database", "space_group": "I-4", "cell": {"a": 5.095, "c": 8.39}, "sites": [["Ag", "2a", 0, 0, 0], ["Zn", "2c", 0, 0.5, 0.25], ["As", "2b", 0, 0, 0.5], ["O", "8g", 0.1645, 0.2261, 0.3833]]}}, "notes_on_the_results": {"notes": ["Through its 4 O, Ag shares corners with 4 Zn and 4 As. Through its 4 O, Zn shares corners with 4 Ag and 4 As. Through its 4 O, As shares corners with 4 Ag and 4 Zn.", "No moments survive from a start with parallel spins.", "The band gap is indirect, from a point near k = (0.01, 0.56, 0.24) to Γ. The least direct gap lies at Γ. Here k is in the reciprocal axes of the conventional cell."]}, "run_times": {"relaxation_and_ground_state": ["The learned potential PET-MAD, first guess at the structure, which DFT may not use (7 atoms): 10 s on 4 vCPUs (Intel Xeon).", "r²SCAN single point, 2 runs (7 atoms): 13 s (5×5×5 k-mesh, spin-polarised) and 16 s (432 k-points) on 4 vCPUs (AMD EPYC).", "r²SCAN relaxation (7 atoms, 5×5×5 k-mesh, 6 steps): 15 s on 4 vCPUs (AMD EPYC).", "r²SCAN single point with band energies, 2 runs (7 atoms, 5×5×5 k-mesh): 6 s (bands at 11 k-points) and 16 s (bands at 79 k-points) on 4 vCPUs (AMD EPYC).", "Together these used 5.1 vCPU-minutes."]}}